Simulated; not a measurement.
{"formula": "NiAu2(NH3)2(CN)4", "space_group": "C2/c", "property": "electric field gradients and quadrupole couplings", "method": {"name": "r²SCAN+rVV10", "program": "our DFT code", "known_error": "These runs use our DFT code's usual PAW data, as the ground state did."}, "notes": ["The gradients are for atoms at rest. Vzz is the tensor's principal value of largest size. A coupling is the size of eQVzz/h, for the isotope's tabulated quadrupole moment Q (Stone, IAEA, INDC(NDS)-0833, 2021). A site's number counts its element's sites in the structure's order.", "Spin–orbit coupling is left out, which can move the gradients at and beside Au. In our tests it moved some heavy elements' by next to nothing, and Bi's in Bi₂Se₃ by over half.", "The gradients are those of the magnetic state, whose order, uneven filling of the orbitals or slight distortion can give a site a gradient or an asymmetry that the structure's symmetry forbids. Where it makes a site's atoms differ, the largest is given. An NQR line leaves out the hyperfine field of that order, which would split it.", "Our tests had no ²H, and no ¹⁴N in a molecule. Where water or a CH₃, NH₃ or NH₄ group turns, a measured coupling is an average, and can be far smaller.", "The remaining notes are on the crystal's structure and ground state.", "Without a U, the gap in r²SCAN+rVV10 of a compound with moments on an open d shell can be several times too narrow.", "With spin–orbit coupling a gap in r²SCAN+rVV10 is usually too narrow, so it needn't be nearer the real one than the gap without.", "r²SCAN+rVV10 can choose the wrong magnetic order, or give one to a crystal that really has none."], "caution": "The crystal's structure or ground state is in some doubt; see the notes after the results.", "structure": {"cell": {"a": 17.546, "b": 10.155, "c": 6.017, "beta": 109.64}, "sites": [["Ni", "4c", 0.25, 0.25, 0], ["Au", "4a", 0, 0, 0], ["Au", "4e", 0, 0.289, 0.25], ["C", "8f", 0.0995, 0.2934, 0.5281], ["C", "8f", 0.1085, 0.0756, 0.0521], ["N", "8f", 0.1587, 0.2931, 0.6901], ["N", "8f", 0.1706, 0.1228, 0.0714], ["N", "8f", 0.2081, 0.3931, 0.1793], ["H", "8f", 0.1519, 0.4256, 0.0838], ["H", "8f", 0.2038, 0.353, 0.3294], ["H", "8f", 0.2447, 0.4733, 0.2281]], "relaxed_in": "r²SCAN+rVV10", "starting_structure": "a measured one from the Crystallography Open Database"}, "values": {"sites": {"Ni": {"Vzz_1e21_V_per_m2": -4.8, "asymmetry": 0.18, "isotope": "61Ni", "quadrupole_coupling_size_MHz": 18.8, "highest_NQR_line_MHz": 9.46}, "Au1": {"Vzz_1e21_V_per_m2": -80.3, "asymmetry": 0.24, "Vzz_axis": "towards a neighbouring C", "isotope": "197Au", "quadrupole_coupling_size_MHz": 1062, "highest_NQR_line_MHz": 536}, "Au2": {"Vzz_1e21_V_per_m2": -89.4, "asymmetry": 0.08, "Vzz_axis": "towards a neighbouring C", "isotope": "197Au", "quadrupole_coupling_size_MHz": 1182, "highest_NQR_line_MHz": 592}, "C1": {"Vzz_1e21_V_per_m2": -5.72, "asymmetry": 0.01}, "C2": {"Vzz_1e21_V_per_m2": -5.84, "asymmetry": 0.03}, "N1": {"Vzz_1e21_V_per_m2": -6.6, "asymmetry": 0.05, "isotope": "14N", "quadrupole_coupling_size_MHz": 3.26, "highest_NQR_line_MHz": 2.49}, "N2": {"Vzz_1e21_V_per_m2": -6.26, "asymmetry": 0.09, "isotope": "14N", "quadrupole_coupling_size_MHz": 3.09, "highest_NQR_line_MHz": 2.39}, "N3": {"Vzz_1e21_V_per_m2": -5.68, "asymmetry": 0.13, "isotope": "14N", "quadrupole_coupling_size_MHz": 2.81, "highest_NQR_line_MHz": 2.2}, "H1": {"Vzz_1e21_V_per_m2": 3.52, "asymmetry": 0.09, "isotope": "2H", "quadrupole_coupling_size_MHz": 0.243, "highest_NQR_line_MHz": 0.188}, "H2": {"Vzz_1e21_V_per_m2": 3.46, "asymmetry": 0.08, "isotope": "2H", "quadrupole_coupling_size_MHz": 0.239, "highest_NQR_line_MHz": 0.184}, "H3": {"Vzz_1e21_V_per_m2": 3.31, "asymmetry": 0.09, "isotope": "2H", "quadrupole_coupling_size_MHz": 0.229, "highest_NQR_line_MHz": 0.177}}}, "ground_state": {"method": "r²SCAN+rVV10", "program": "our DFT code", "energy_above_hull_meV_per_atom": 177, "magnetic_order": "antiferromagnetic", "kind_of_order_is_decided_in_this_method": false}, "notes_on_the_results": {"notes": ["By Löwdin's projections in our DFT code, Au1's d orbitals hold 9.48 electrons, and dxy + dx²−y² − (dxz + dyz)/2 − dz² is +0.38, with z along the axis of Vzz; Au2's d orbitals hold 9.50 electrons, and dxy + dx²−y² − (dxz + dyz)/2 − dz² is +0.38, with z along the axis of Vzz. These counts move charge from anions to cations, so they compare only between sites with like neighbours, and to about 0.03 electron. A positive imbalance makes Vzz more positive, but uneven p orbitals, which aren't counted, often outweigh it.", "The gradient at Au1 and Au2 is less sure than the known error says. Those of linear gold(I) were 11 to 38% too small, and those of square-planar gold(III) up to 1.9 mm/s off, most of all where the measured one is near zero.", "The gradient at Ni is less sure than the known error says. In our repeats of gradients over 0.3 × 10²¹ V/m² that passed our other checks, our DFT code's and VASP's sizes differed by over a quarter at 17 of 48 sites of Ni, against 4% of the sites of most other elements.", "The remaining notes are on the crystal's structure and ground state.", "Its volume ends 5% smaller than in the measured structure from which it began.", "The magnetic order is undecided, since the lowest states are too close to rank with confidence.", "The gap depends on the order: in r²SCAN+rVV10 and on the same k-points, another state, with a net moment of 2.0 μB per formula unit, has a gap that is 0.06 eV narrower."]}, "run_times": {"this_property": ["Our DFT code, r²SCAN+rVV10 single point with electric field gradients (38 atoms, 75 k-points, spin-polarised): 45 s on 16 vCPUs (Intel Xeon).", "Our DFT code, r²SCAN+rVV10 single point (38 atoms, 75 k-points, spin-polarised): 84 s on 16 vCPUs (AMD EPYC).", "Together these used 34 vCPU-minutes."]}}